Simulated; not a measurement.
{"formula": "Co3Ge2", "space_group": "P-6m2", "property": "plasma frequency and Fermi velocity", "method": {"name": "r²SCAN", "program": "The DFT code and BoltzTraP2 26.3.1", "known_error": "In our tests on 28 metals, its plasma frequencies missed the measured ones by 13% in the median and were mostly too high, most of all in the magnets Fe and FeSn, at 1.7 and 2.6 times the measured."}, "notes": ["BoltzTraP2 interpolated the bands from 260 irreducible k-points. The sums over the Fermi surface are at 300 K, without spin–orbit coupling, averaged over magnetic domains. The plasma frequency is Drude's, unscreened. All electrons are taken to have one mean free path λ, which isn't calculated. Correlations that make electrons heavier are left out.", "These are the figures of the magnetic order that is given, and can change much with that order.", "The remaining notes are on the crystal's structure and ground state.", "r²SCAN puts the magnetic metals Cr, Fe and Co too low in energy beside many of their compounds, so one that has been made can seem unstable, most of all where that element is among its competing phases.", "A non-collinear magnetic order, of which none was calculated, may be lower.", "r²SCAN can give a metal moments that are too large, or that the real one lacks, and can choose the wrong order."], "caution": "The crystal's structure or ground state is in some doubt; see the notes after the results.", "structure": {"cell": {"a": 3.919, "c": 4.819}, "sites": [["Co", "1a", 0, 0, 0], ["Co", "2h", "1/3", "2/3", 0.2594], ["Ge", "1b", 0, 0, 0.5], ["Ge", "1e", "2/3", "1/3", 0]], "relaxed_in": "r²SCAN", "starting_structure": "a calculated one from the Alexandria database"}, "values": {"plasma_frequency_eV": 2.5, "rms_fermi_velocity_1e5_m_per_s": 1.84, "resistivity_times_mean_free_path_1e-16_ohm_m2": 16.5, "lowest_plasma_frequency_eV": 1.75, "highest_plasma_frequency_eV": 2.8, "resistivity_times_mean_free_path_along_best_axis_1e-16_ohm_m2": 13.8, "resistivity_times_mean_free_path_along_worst_axis_1e-16_ohm_m2": 27.1}, "ground_state": {"method": "r²SCAN", "program": "dft", "energy_above_hull_meV_per_atom": 104, "magnetic_order": "antiferromagnetic"}, "notes_on_the_results": {"notes": ["The plasma frequency is 2.80 eV in the ab plane and 1.75 along c, with a root mean square of 2.50. On their own k-mesh, these sums have 0.90 states per eV and atom at the Fermi level.", "The resistivity times λ is 13.8 × 10⁻¹⁶ Ω m² in the ab plane and 27.1 along c, with a harmonic mean of 16.5.", "The remaining notes are on the crystal's structure and ground state.", "Another structure of this formula, one from OQMD in space group R-3m, lies 45 meV per atom below the crystal.", "In its magnetic order, a distortion strains the crystal by up to 0.4%, which is averaged out in the structure that is given."]}, "run_times": {"this_property": ["r²SCAN single point with band energies, 3 runs (10 atoms, 980 k-points, spin-polarised): from 41 s (bands at 260 k-points) to 59 s (bands at 320 k-points) on 16 vCPUs (AMD EPYC), summing to 2.4 min.", "BoltzTraP2, band interpolation and Boltzmann transport, 2 runs (10 atoms, 16 bands): 6 s (108 irreducible k-points) and 6 s (260 irreducible k-points) on 4 vCPUs (AMD EPYC).", "Together these used 39 vCPU-minutes."]}}